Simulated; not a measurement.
{"formula": "Y4C7", "space_group": "P2_1/c", "property": "point defect", "of": {"defect": "B on C's site", "site": ["C", "2a", 0, 0, 0]}, "method": {"name": "HSE06 supercell at one k-point, with the atoms relaxed from where r²SCAN left them after a search in PBEsol, and corrected for its size, with r²SCAN's changes of energy in a larger supercell of 220 atoms", "program": "VASP 6.6.1, with our DFT code for the band gap and the permittivities, and pydefect 0.10.1 for the correction", "known_error": "Only two deep acceptors' levels were checked, which were 0.06 and 0.13 eV deeper than measured; those tests had no larger supercell, no relaxation in the hybrid and no host whose gap r²SCAN closes."}, "notes": ["An element's sites are numbered in the order in which the structure lists them."], "caution": "Some of these results are doubtful; see the notes after them.", "structure": {"cell": {"a": 3.712, "b": 13.71, "c": 6.471, "beta": 104.61}, "sites": [["Y", "4e", 0.0542, 0.1632, 0.1605], ["Y", "4e", 0.3675, 0.0553, 0.7397], ["C", "2a", 0, 0, 0], ["C", "4e", 0.2667, 0.6049, 0.0495], ["C", "4e", 0.3805, 0.6964, 0.0472], ["C", "4e", 0.4674, 0.2162, 0.9237]], "relaxed_in": "r²SCAN", "starting_structure": "a calculated one from the Materials Project"}, "values": {"stable_charges": null, "transition_levels": null}, "ground_state": {"method": "r²SCAN", "program": "our DFT code", "energy_above_hull_meV_per_atom": 0, "magnetic_order": "none"}, "notes_on_the_results": {"notes": ["Charges from +3 to −1 were calculated, in a supercell of 110 atoms whose images lie 11.0 Å apart. There, at one mean-value k-point, away from Γ, VASP relaxed 62 defect structures with PBEsol, and then, with r²SCAN, the best at each charge that the defect held. A relaxation stops, often at its first step in the second functional, once it is predicted to gain under 4 meV more in the first or 8 meV in the second, and that gain is counted. One that runs out of steps may have up to 50 meV left. The size correction (after Kumagai and Oba) uses a static permittivity of 25 to 53 by axis, from our DFT code's perturbation theory with r²SCAN. That functional gives this crystal next to no gap, so the permittivity is a rough one, from a coarse k-mesh that avoids the points of high symmetry. Each of three sites of C had its own search through the charges. The numbers here are for the site C1, on which the defect costs least in r²SCAN, to within 0.05 eV, at a charge of +3. Of the four sites that C has, only three were calculated.", "VASP then relaxed the perfect cell and six of the defect's structures in HSE06, on the same lattice. The perfect cell's atoms moved by up to 0.02 Å, which gained 0.06 eV, and the defect's structures were given the same moves beforehand. The valence-band top is the perfect cell's highest level, moved by r²SCAN's step from its k-point to the true top. The gap of 0.32 eV is HSE06's by our DFT code on r²SCAN's structure, plus the 0.02 eV by which relaxing widened it at the cell's k-point.", "With r²SCAN, VASP also relaxed the states that are stable or nearly so in a larger supercell, of 220 atoms whose images lie 14.8 Å apart, and corrected them likewise. That changed their energies by −0.17 eV at +3 and −0.10 eV at +1. HSE06 wasn't run in that cell, and its energies at those charges are given the same changes.", "Its levels in HSE06 aren't settled, since not every run finished soundly.", "Counting from the valence-band top, the study from r²SCAN's energies, in HSE06's gap of 0.30 eV on r²SCAN's structure, has (+3/+2) shallow, about 0.021 eV from the conduction-band bottom by a hydrogen-like model; (+2/+1) shallow, under 0.01 eV from the conduction-band bottom by a hydrogen-like model; (+1/0) shallow, under 0.01 eV from the conduction-band bottom by a hydrogen-like model.", "These further numbers aren't settled. A state at a charge of +3 isn't counted, since the relaxation in the hybrid didn't come to rest. If it is counted, then by HSE06's own states, at +3, +2, +1, 0 and −1, the charge is +3 throughout the gap.", "Another form of this crystal is 4 meV per atom lower, so this one may be unstable to a distortion that this supercell can't hold.", "The remaining notes are on the crystal's structure and ground state.", "The ground state's bands, in r²SCAN, touch or overlap only slightly, and that functional can close a real gap."]}, "run_times": {"this_property": ["Our DFT code, r²SCAN single point (22 atoms, 30 k-points): 10 s on 4 vCPUs (AMD EPYC).", "Our DFT code, r²SCAN single point (22 atoms, 120 k-points): 8 s on 16 vCPUs (AMD EPYC).", "Our DFT code, r²SCAN single point with band energies, 3 runs (22 atoms): from 8 s (72 k-points, bands at 4 k-points) to 21 s (80 k-points, bands at 149 k-points) on 16 vCPUs (AMD EPYC), summing to 39 s.", "Our DFT code, HSE06 single point with band energies, 2 runs (22 atoms, 56 k-points): 4.2 min (bands at 5 k-points) and 4.7 min (bands at 3 k-points) on 16 vCPUs (AMD EPYC).", "Our DFT code, r²SCAN DFPT permittivity and Born charges with their ground state (22 atoms, 24 k-points): 1.9 min on 16 vCPUs (AMD EPYC).", "Our DFT code, r²SCAN DFPT Γ-point phonons with their ground state (22 atoms, 24 k-points): 13 min on 16 vCPUs (AMD EPYC).", "pydefect, finite-size charge corrections, 76 runs: 2 to 4 s each on 4 vCPUs, summing to 3.7 min.", "Its runs, timed or not, include those on the perfect crystal, and the semilocal search for the defect's structures."]}}